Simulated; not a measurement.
{"formula": "CaCr2O4", "space_group": "Pnma", "property": "refractive index and optical absorption", "method": {"name": "r²SCAN+U by independent particles, moved to HSE06's gap, without excitons, local fields, phonons or spin–orbit coupling", "program": "dft", "known_error": "We have no test on magnets, and in our tests on 54 other crystals with direct gaps over 1.2 eV, it missed the refractive index measured below the gap by 3% on average."}, "notes": ["In a magnet one shift for all transitions is crude, and those within an ion's own shell, which colour many such crystals, are missing. Its magnetic order, with its orbitals, has less symmetry than the given structure, and so adds to any difference between polarisations. Domains, or warmth, would average that part out.", "The onsets share the error of HSE06's gap. In our tests on 44 magnetic insulators of 3d metals, HSE06 missed the measured gap, mostly an edge of absorption, by 0.7 eV on average, and was usually too wide.", "The remaining notes are on the crystal's structure and ground state.", "In our tests on oxides, the gap in r²SCAN with a U missed measured ones by 0.5 eV on average, and was about as often too wide as too narrow.", "r²SCAN+U can choose the wrong magnetic order, or give one to a crystal that really has none."], "caution": "Some of these results are doubtful; see the notes after them.", "structure": {"cell": {"a": 9.091, "b": 2.967, "c": 10.64}, "sites": [["Ca", "4c", 0.2403, 0.25, 0.1594], ["Cr", "4c", 0.0596, 0.25, 0.3871], ["Cr", "4c", 0.0836, 0.25, 0.899], ["O", "4c", 0.0827, 0.25, 0.573], ["O", "4c", 0.2977, 0.25, 0.8389], ["O", "4c", 0.3833, 0.25, 0.5251], ["O", "4c", 0.4726, 0.25, 0.2852]], "relaxed_in": "r²SCAN+U (U = 1 eV on Cr)", "starting_structure": "a measured one from the Crystallography Open Database"}, "values": {"refractive_index_at_long_wavelengths": 2.1, "electronic_permittivity": 4.42, "refractive_index_at_589_nm": 2.15, "refractive_index_at_589_nm_by_polarisation": {"along a": 2.12, "along b": 2.18, "along c": 2.15}, "birefringence_at_long_wavelengths": 0.051, "birefringence_at_589_nm": 0.054, "abbe_number": 33, "onset_of_direct_absorption_at_1_per_μm_eV": 4.69, "onset_above_band_gap_eV": 0.02, "onset_of_direct_absorption_at_10_per_μm_eV": 5.03, "direct_absorption_at_589_nm_per_μm": 0, "efficiency_of_an_ideal_solar_cell_0.5_μm_thick_by_direct_absorption_percent": 0.0}, "ground_state": {"method": "r²SCAN+U", "program": "dft", "energy_above_hull_meV_per_atom": 0, "magnetic_order": "antiferromagnetic"}, "notes_on_the_results": {"notes": ["Every transition is moved up by 1.50 eV, which makes the least direct gap 4.69 eV, as in HSE06. That is also its band gap, to within 0.02 eV.", "The transition across r²SCAN+U's least direct gap is weak: its Kane energy 2|p|²/m is 0.13 eV, as a mean over polarisations (0.19 along a, 0.19 along b and 0.00 along c). Several states lie at each end, and the Kane energy is summed over those at one end. The first transition at that point whose mean Kane energy is 1 eV or more lies 1.99 eV higher.", "Some polarisation reaches 1 per μm at 4.69 eV, and at 4.79 eV all of them do, a spread of 0.10 eV. By axis, it is first reached at 4.69 eV along a, 4.69 eV along b and 4.79 eV along c.", "Up to 12 eV, the mean ε₂, smoothed, has a peak of 7.1 at 7.6 eV.", "The order of its spins splits polarisations that the given structure makes alike, so the spread of the onsets is unsure, and the birefringence may owe something to that order."]}, "run_times": {"this_property": ["HSE06 single point with band energies (56 atoms, 8 k-points, bands at 3 k-points, spin-polarised): 5.3 min on 32 vCPUs (AMD EPYC).", "r²SCAN+U single point with independent-particle optics, 2 runs (56 atoms, 80 k-points, spin-polarised): 4.3 min (1 k-point for the optics, 199 empty bands) and 2.0 h (258 empty bands) on 16 vCPUs (AMD EPYC).", "Together these used 35 vCPU-hours."]}}